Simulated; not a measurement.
{"formula": "Sr2CoTcO6", "space_group": "P-1", "property": "magnetic ground state among collinear orders", "method": {"name": "r²SCAN+U (U = 2.3 eV on Co)", "program": "dft", "known_error": "On oxides and halides with a U in our tests, it told rightly whether a magnet has a net moment or is an antiferromagnet in 158 of 184, missed measured ordered moments by 0.3 μB on average, and gave an order to 10 of 11 that really have none. Its competing phases and elements may have used any of our builds. Put on one zero, their energies agreed within 0.13 meV per atom in nine of ten, but about one magnetic run in fifty ended in another state."}, "notes": ["The moments are spins alone, and a site's is that within a sphere whose radius is about 0.4 of its atom's shortest bond. That holds only a third to three quarters of a 4d or 5d ion's spin.", "A label such as O1 counts that element's sites, in the structure's order.", "With a U, an order of the d orbitals can distort a crystal far more than it really does."], "caution": "Some of these results are doubtful; see the notes after them.", "structure": {"cell": {"a": 5.504, "b": 5.52, "c": 5.557, "alpha": 119.1, "beta": 119.24, "gamma": 90.36}, "sites": [["Sr", "2i", 0.2518, 0.7502, 0.5019], ["Co", "1a", 0, 0, 0], ["Tc", "1e", 0.5, 0.5, 0], ["O", "2i", 0.2228, 0.2974, 0.9966], ["O", "2i", 0.2525, 0.2728, 0.5195], ["O", "2i", 0.3027, 0.7907, 0.0195]], "relaxed_in": "r²SCAN+U (U = 2.3 eV on Co)", "starting_structure": "a calculated one, made by putting other elements into a structure from the Materials Project or the Crystallography Open Database and relaxing it with the learned potential PET-OMat"}, "values": {"magnetic_order": "antiferromagnetic", "kind_of_order_is_decided_in_this_method": true, "net_moment_μB_per_formula_unit": 0.0, "site_moments_μB": {"Co": [2.62, -2.62], "Tc": [0.5, -0.5], "O1": [0.05, -0.05], "O2": [0.09, -0.09]}, "list_of_orders": [{"order": "the ground state's order (spins opposed in none of the Co–Co pairs at 5.50 Å, none at 5.52 Å and all at 5.56 Å)", "energy_meV_per_magnetic_atom": -55}, {"order": "parallel spins on Co with Tc opposed", "energy_meV_per_magnetic_atom": -41}, {"order": "spins opposed in all of the Co–Co pairs at 5.50 Å, all at 5.52 Å and none at 5.56 Å", "energy_meV_per_magnetic_atom": -38}, {"order": "spins opposed in all of the Co–Co pairs at 5.50 Å, all at 5.52 Å and all at 5.56 Å", "energy_meV_per_magnetic_atom": -28}, {"order": "parallel spins", "energy_meV_per_magnetic_atom": 0}]}, "ground_state": {"method": "r²SCAN+U", "program": "dft", "energy_above_hull_meV_per_atom": 0}, "notes_on_the_results": {"notes": ["By their coarse meshes of k-points, the list's energies can be several meV off.", "The crystal's relaxation began in space group I4/m with 10 atoms in the primitive cell, and didn't keep that symmetry.", "Spins are parallel out to 5.52 Å, and opposed in all of the Co–Co pairs at 5.56 Å and in all at 5.59 Å. The spins form alternating (001) layers, 4.0 Å apart. The pairs that O bridges at over 140° are Co–O–Tc at 3.89 Å (163°) and 3.91 Å (163°), all opposed; and Co–O–Tc at 4.01 Å (175°), all parallel.", "This is the lowest state found from 20 collinear starts. The list's distances and energies, per Co, are from rougher runs with fewer k-points, on one structure close to the final one. With the two compared states relaxed and with the full k-points, this state lies 5.7 meV per Co below the state whose large Co spins are parallel. The list leaves out further states, from −22 up.", "The electrons with a U may settle in several states, and this is the lowest that a search found in this cell. The orbitals with a U have less symmetry than the starting structure, and the atoms were free to follow. A run that starts from free atoms' orbitals, with high parallel spins, ends instead in a metal. That lies 12 meV per atom above the lowest state that a search of the orbitals finds, with both on a starting guess that a learned potential had relaxed and DFT hadn't.", "The crystal has moments on Tc, which has no U, and in our tests on such compounds so narrow a gap in r²SCAN+U was typically a seventh of HSE06's."]}}